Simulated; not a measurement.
{"property": "hyperfine couplings of a paramagnetic defect, as ESR and ENDOR would see them", "host": "bixbyite In₂O₃", "formula": "In2O3", "defect": "N on a site of O next to Ti on a site of In", "symbol": "N_O–Ti_In", "charge": 3, "spin_S": "1/2", "lies_on": "site 2 of In's 2 kinds (6 O at a mean 2.19 Å in the crystal)", "method": "Every coupling is calculated by DFT, and not measured, in the plane-wave PAW program VASP 6.6.1 (a patched build), with the tensors as in Szász, Hornos, Marsman and Gali (Phys. Rev. B 88, 075202). Each is under its method's name: the screened hybrid HSE06; DD-PBE0, an unscreened hybrid with a share of 1/ε∞ = 0.232 of exact exchange (with ε∞ from r²SCAN in our DFT code); the meta-GGA r²SCAN; or the GGA PBEsol. With less exact exchange a trapped carrier tends to spread further. The cell has 160 sites, on r²SCAN's lattice from our DFT code, with the Γ point alone, a cutoff of 400 eV and the PAW files In_d, N, O and Ti_sv. The starting structure and the spin came from an earlier search over sites, shapes and spins, in r²SCAN and HSE06 in our DFT code. HSE06 relaxed it at that spin, aiming at forces under 0.05 eV/Å. Each method was then made self-consistent at that one structure and spin, from HSE06's orbitals. The contact term includes VASP's perturbative term for the core's polarisation at N, O and Ti, which VASP finds with a GGA's potential in every method. It leaves out the frozen core's polarisation at In. The calculation is scalar-relativistic, with no spin–orbit coupling, and so has no g shift and no orbital term. It has no vibrations either. Nuclear spins, moments and abundances are from EasySpin's table, after Stone (IAEA INDC(NDS)-0658 and 0650).", "lab_check": "For nuclei other than transition-metal guests' own, the method passed its check against 73 measured couplings of 45 centres: HSE06's median error in a coupling's size was 7%, with 65 within 30%. DD-PBE0's was 7%, r²SCAN's 10% and PBEsol's 19%. HSE06's median error in 16 measured quadrupole couplings' sizes was 8%, and 58 of 71 centres had the point group of their source's model. Signs weren't checked, and many of the measured values were read from abstracts or from others' tables. Another 8 measured centres have no finished calculation.", "known_error": "In tests in HSE06 on a few centres, the largest coupling of the atom with the most spin changed by up to 7% in a cell twice as large (5 centres, in SiC, AlN, Si₃N₄ and HfO₂), by up to 3% with a higher cutoff and finer grids (9 centres), and by under 1% when relaxed further (10). In the first two of those tests, weaker couplings changed by up to 11% and 6%. All of those were at the Γ point. For five more centres in smaller cells of InGaZnO₄, In₂O₃ and ZnO, three of them at a mean-value point, the higher cutoff and finer grids changed none by over 4%. In narrower gaps the spin reaches further, and the errors are larger: for Se⁺ in Si, in PBEsol, 512 sites on a mesh changed the nearest Si's coupling by about 20%, and a weaker one by over a factor of two. Each PAW file was tested on a few small radicals or free ions, against all-electron X2C in PySCF in the same functional, with the coupling's operator by our own code. Each isotope below has VASP's error in a for the worst test with s-like spin, and for the worst with pure p or d spin, whose a comes from polarisation alone, where there was such a test. Those errors are percentages of the all-electron HSE06 value, and a positive one lies on the side away from zero. With p or d spin, much of r²SCAN's and PBEsol's difference from HSE06 in a is this error in the core's treatment, so b and the atoms' spins compare the functionals more fairly. The field gradients weren't tested in that way. Quadrupole couplings of B, Zn, Ga, Ge and In may be somewhat off. Searching 61 defects again, with three times the random moves, found a lower state at 7 of their 183 stable charges (4%).", "definitions": "Couplings are for H = S·A·I, with the state's whole spin S, and include the sign of the isotope's magnetic moment. The isotropic part a is the contact term. The axial part b is half of the dipolar principal value of largest size, so an axial tensor has a + 2b along its axis and a − b across it. At g = 2, 28.0 MHz splits a line by 1 mT. Vzz is the electric field gradient's principal value of largest size, and η is |Vxx − Vyy|/|Vzz|. In the methods other than HSE06, b and Vzz are from the principal values whose axes lie nearest to HSE06's. An atom's spin is the net spin, in electrons, of all the space that is nearer to it than to any other atom, so a vacancy's is shared among its neighbours. The parts by angular momentum are those within its PAW sphere, which misses much of a diffuse orbital and can take in some of a neighbour's. Places are in Å from the defect's middle. They and the axes are in the Cartesian frame of the primitive cell below. A small v is a vacancy.", "structure_in_HSE06": {"in_words": "One N lies 0.76 Å from a 4-fold site of O, with 1 O at 1.34 Å, 1 Ti at 1.97 Å and 1 In at 2.52 Å. One Ti lies 0.32 Å from a 6-fold site of In, with 5 O at 1.94 to 2.00 Å and 1 N at 1.97 Å. Those two atoms are 1.97 Å apart. Of the host's other atoms, these have drawn apart: In–O from 2.23 to 3.11 Å.", "atoms_as_element_x_y_z_spin": ["N -0.21 -0.26 0.93 0.65", "Ti 0.21 0.26 -0.93 -0.02", "O 0.70 0.72 0.94 0.27", "O 1.45 -1.17 -1.36 0.01", "O -0.98 1.74 -1.34 0.00", "O -1.17 -0.88 -1.72 0.00", "O 1.64 1.46 -1.67 0.00", "In 0.28 -2.28 2.35 0.01", "In -2.38 0.03 2.39 0.01", "O -1.11 -1.25 3.63 0.00", "In -2.02 -2.34 -0.32 0.00"]}, "spin_on_all_atoms_by_element": {"HSE06": {"In": 0.03, "N": 0.65, "O": 0.35, "Ti": -0.02}, "DD-PBE0": {"In": 0.03, "N": 0.65, "O": 0.35, "Ti": -0.02}, "r²SCAN": {"In": 0.03, "N": 0.63, "O": 0.36, "Ti": -0.02}, "PBEsol": {"In": 0.04, "N": 0.57, "O": 0.4, "Ti": -0.01}}, "isotopes": {"¹⁴N": {"I": "1", "γ/2π_MHz/T": 3.078, "Q_barn": 0.02044, "natural_abundance_percent": 99.632, "tests_on_radicals": {"with s-like spin": {"all_electron_a_in_HSE06_MHz": 127, "VASP's_error_percent": {"HSE06": 2, "r²SCAN": 13, "PBEsol": 5}}, "with pure p spin": {"all_electron_a_in_HSE06_MHz": 26.2, "VASP's_error_percent": {"HSE06": 6, "r²SCAN": 67, "PBEsol": 22}}, "VASP's_error_in_b_in_HSE06_percent": 3}}, "⁴⁷Ti": {"I": "5/2", "γ/2π_MHz/T": -2.404, "Q_barn": 0.302, "natural_abundance_percent": 7.44, "tests_on_radicals": {"with pure d spin": {"all_electron_a_in_HSE06_MHz": 54.8, "VASP's_error_percent": {"HSE06": 21, "r²SCAN": -7}}, "with s-like spin": {"all_electron_a_in_HSE06_MHz": -40.1, "VASP's_error_percent": {"HSE06": -18, "r²SCAN": 28, "PBEsol": -20}}, "VASP's_error_in_b_in_HSE06_percent": 6}}, "¹⁷O": {"I": "5/2", "γ/2π_MHz/T": -5.774, "Q_barn": -0.0256, "natural_abundance_percent": 0.038, "tests_on_radicals": {"with s-like spin": {"all_electron_a_in_HSE06_MHz": -275, "VASP's_error_percent": {"HSE06": 3, "r²SCAN": 15, "PBEsol": 6}}, "with pure p spin": {"all_electron_a_in_HSE06_MHz": -58.8, "VASP's_error_percent": {"HSE06": 5, "r²SCAN": 69, "PBEsol": 19}}, "VASP's_error_in_b_in_HSE06_percent": 2}}, "¹¹⁵In": {"I": "9/2", "γ/2π_MHz/T": 9.386, "Q_barn": 0.77, "natural_abundance_percent": 95.71, "tests_on_radicals": {"with s-like spin": {"all_electron_a_in_HSE06_MHz": 3007, "VASP's_error_percent": {"HSE06": -3, "r²SCAN": 0, "PBEsol": 1}}, "with pure p spin": {"all_electron_a_in_HSE06_MHz": -489, "VASP's_error_percent": {"HSE06": -3, "r²SCAN": 2, "PBEsol": -2}}, "VASP's_error_in_b_in_HSE06_percent": 0}}}, "about_the_shells": "No symmetry was imposed on the runs. The approximate point group has those of the crystal's operations that keep the nearby atoms within 0.07 Å (0.2 Å in a flexible network, if its bonds match), and the main spins and their couplings within 15%, in HSE06 or on a mesh if one was run. Spins and tensors are averaged over it, since the supercell and its k-point often have less symmetry than the defect. Where they split like nuclei by more than that, the group found is too low. A shell is the nuclei of one element that lie about as far from the defect's middle and whose principal values match within about 5% of the largest, by symmetry or by chance. Its values are their mean, and its place, neighbours and axis are those of one of them. Only the defect's own atoms, those with the most spin and the most strongly coupled are given, and none that lies nearly as close to the defect's image in the next cell. The values are for one frozen structure, whose spin can be gathered on fewer atoms than ESR finds. A real centre that hops or tunnels between like distortions shows their average, and one on another of the host's sites may differ.", "approximate_point_group": "C1", "shells": [{"nucleus": "¹⁴N", "count": 1, "role": "the defect's own and the one with the most spin in HSE06", "place_Å": "-0.21 -0.26 0.93", "neighbours": "1 O at 1.34 Å, 1 Ti at 1.97 Å and 1 In at 2.52 Å", "spin_on_each_atom": {"HSE06": 0.65, "DD-PBE0": 0.647, "r²SCAN": 0.632, "PBEsol": 0.568}, "spin_in_its_sphere_in_HSE06": {"s": 0.016, "p": 0.423}, "isotropic_a_MHz": {"HSE06": 22.1, "DD-PBE0": 21.2, "r²SCAN": 41.5, "PBEsol": 13.9}, "core's_part_of_a_in_HSE06_MHz": -33.2, "axial_b_MHz": {"HSE06": 32.4, "DD-PBE0": 32.2, "r²SCAN": 32.4, "PBEsol": 27.8}, "principal_values_in_HSE06_MHz": [86.9, -12.6, -7.85], "axis_of_b_in_HSE06": "0.74 -0.67 -0.06", "quadrupole_coupling_eQVzz/h_MHz": {"HSE06": -5.43, "DD-PBE0": -5.42, "r²SCAN": -5.51, "PBEsol": -5.11}, "η_in_HSE06": 0.56}, {"nucleus": "⁴⁷Ti", "count": 1, "role": "the defect's own", "place_Å": "0.21 0.26 -0.93", "from_the_nearest_atom_with_the_most_spin_Å": 1.97, "neighbours": "5 O at 1.94 to 2.00 Å and 1 N at 1.97 Å", "spin_on_each_atom": {"HSE06": -0.024, "DD-PBE0": -0.023, "r²SCAN": -0.022, "PBEsol": -0.006}, "spin_in_its_sphere_in_HSE06": {"s": -0.001, "p": -0.002, "d": -0.027}, "isotropic_a_MHz": {"HSE06": 3.46, "DD-PBE0": 3.46, "r²SCAN": 5.42, "PBEsol": 3.24}, "core's_part_of_a_in_HSE06_MHz": -1.73, "axial_b_MHz": {"HSE06": 0.36, "DD-PBE0": 0.36, "r²SCAN": 0.33, "PBEsol": 0.37}, "principal_values_in_HSE06_MHz": [4.2, 3.44, 2.76], "quadrupole_coupling_eQVzz/h_MHz": {"HSE06": 45.4, "DD-PBE0": 45.3, "r²SCAN": 44.6, "PBEsol": 44.6}, "η_in_HSE06": 0.76}, {"nucleus": "¹⁷O", "count": 1, "place_Å": "0.70 0.72 0.94", "from_the_nearest_atom_with_the_most_spin_Å": 1.34, "neighbours": "1 N at 1.34 Å and 1 Ti at 1.98 Å", "spin_on_each_atom": {"HSE06": 0.27, "DD-PBE0": 0.27, "r²SCAN": 0.263, "PBEsol": 0.269}, "spin_in_its_sphere_in_HSE06": {"s": 0.005, "p": 0.219}, "isotropic_a_MHz": {"HSE06": -27.3, "DD-PBE0": -25.8, "r²SCAN": -41.1, "PBEsol": -11.2}, "core's_part_of_a_in_HSE06_MHz": 39.7, "axial_b_MHz": {"HSE06": -47.0, "DD-PBE0": -46.9, "r²SCAN": -45.0, "PBEsol": -44.4}, "principal_values_in_HSE06_MHz": [-121, 22.5, 16.8], "axis_of_b_in_HSE06": "0.74 -0.67 -0.06", "quadrupole_coupling_eQVzz/h_MHz": {"HSE06": -9.32, "DD-PBE0": -9.3, "r²SCAN": -9.39, "PBEsol": -8.7}, "η_in_HSE06": 0.46}, {"nucleus": "¹¹⁵In", "count": 1, "place_Å": "-2.38 0.03 2.39", "from_the_nearest_atom_with_the_most_spin_Å": 2.63, "neighbours": "5 O at 2.11 to 2.18 Å", "spin_on_each_atom": {"HSE06": 0.011, "DD-PBE0": 0.011, "r²SCAN": 0.01, "PBEsol": 0.013}, "spin_in_its_sphere_in_HSE06": {"s": -0.001, "p": 0.003, "d": 0.005}, "isotropic_a_MHz": {"HSE06": -39.4, "DD-PBE0": -39.0, "r²SCAN": -48.7, "PBEsol": -18.7}, "axial_b_MHz": {"HSE06": 6.96, "DD-PBE0": 7.0, "r²SCAN": 6.47, "PBEsol": 7.16}, "principal_values_in_HSE06_MHz": [-47.0, -45.7, -25.4], "axis_of_b_in_HSE06": "0.76 -0.07 -0.64", "quadrupole_coupling_eQVzz/h_MHz": {"HSE06": 288, "DD-PBE0": 287, "r²SCAN": 273, "PBEsol": 270}, "η_in_HSE06": 0.19}, {"nucleus": "¹¹⁵In", "count": 1, "place_Å": "0.28 -2.28 2.35", "from_the_nearest_atom_with_the_most_spin_Å": 2.52, "neighbours": "5 O at 2.12 to 2.17 Å and 1 N at 2.52 Å", "spin_on_each_atom": {"HSE06": 0.011, "DD-PBE0": 0.011, "r²SCAN": 0.009, "PBEsol": 0.012}, "spin_in_its_sphere_in_HSE06": {"s": -0.001, "p": 0.003, "d": 0.005}, "isotropic_a_MHz": {"HSE06": -22.3, "DD-PBE0": -21.6, "r²SCAN": -30.9, "PBEsol": 2.12}, "axial_b_MHz": {"HSE06": 7.56, "DD-PBE0": 7.6, "r²SCAN": 6.9, "PBEsol": 7.51}, "principal_values_in_HSE06_MHz": [-30.4, -29.2, -7.13], "axis_of_b_in_HSE06": "-0.12 0.76 -0.64", "quadrupole_coupling_eQVzz/h_MHz": {"HSE06": 190, "DD-PBE0": 189, "r²SCAN": 177, "PBEsol": 175}, "η_in_HSE06": 0.38}, {"nucleus": "¹¹⁵In", "count": 1, "place_Å": "0.20 2.93 2.38", "from_the_nearest_atom_with_the_most_spin_Å": 3.53, "neighbours": "5 O at 2.10 to 2.16 Å", "spin_on_each_atom": {"HSE06": 0.004, "DD-PBE0": 0.004, "r²SCAN": 0.004, "PBEsol": 0.005}, "spin_in_its_sphere_in_HSE06": {"p": 0.001, "d": 0.001}, "isotropic_a_MHz": {"HSE06": 4.73, "DD-PBE0": 4.88, "r²SCAN": 7.82, "PBEsol": 16.8}, "axial_b_MHz": {"HSE06": 2.28, "DD-PBE0": 2.32, "r²SCAN": 2.42, "PBEsol": 2.82}, "principal_values_in_HSE06_MHz": [9.28, 2.69, 2.21], "axis_of_b_in_HSE06": "-0.10 0.80 0.60", "quadrupole_coupling_eQVzz/h_MHz": {"HSE06": 240, "DD-PBE0": 240, "r²SCAN": 227, "PBEsol": 227}, "η_in_HSE06": 0.26}, {"nucleus": "¹⁷O", "count": 1, "place_Å": "1.57 -3.17 0.85", "from_the_nearest_atom_with_the_most_spin_Å": 3.41, "neighbours": "4 In at 2.11 to 2.27 Å", "spin_on_each_atom": {"HSE06": 0.013, "DD-PBE0": 0.013, "r²SCAN": 0.016, "PBEsol": 0.018}, "spin_in_its_sphere_in_HSE06": {"p": 0.011}, "isotropic_a_MHz": {"HSE06": -2.74, "DD-PBE0": -2.66, "r²SCAN": -3.32, "PBEsol": -2.21}, "core's_part_of_a_in_HSE06_MHz": 1.9, "axial_b_MHz": {"HSE06": -2.35, "DD-PBE0": -2.38, "r²SCAN": -2.83, "PBEsol": -3.01}, "principal_values_in_HSE06_MHz": [-7.44, -0.42, -0.36], "axis_of_b_in_HSE06": "-0.60 0.76 0.27", "quadrupole_coupling_eQVzz/h_MHz": {"HSE06": 1.96, "DD-PBE0": 1.96, "r²SCAN": 1.87, "PBEsol": 1.86}, "η_in_HSE06": 0.56}, {"nucleus": "¹⁷O", "count": 1, "place_Å": "-3.31 -1.22 0.88", "from_the_nearest_atom_with_the_most_spin_Å": 3.24, "neighbours": "4 In at 2.09 to 2.30 Å", "spin_on_each_atom": {"HSE06": 0.011, "DD-PBE0": 0.011, "r²SCAN": 0.013, "PBEsol": 0.015}, "spin_in_its_sphere_in_HSE06": {"p": 0.009}, "isotropic_a_MHz": {"HSE06": -2.46, "DD-PBE0": -2.41, "r²SCAN": -2.87, "PBEsol": -1.99}, "core's_part_of_a_in_HSE06_MHz": 1.57, "axial_b_MHz": {"HSE06": -2.01, "DD-PBE0": -2.04, "r²SCAN": -2.33, "PBEsol": -2.58}, "principal_values_in_HSE06_MHz": [-6.49, -0.5, -0.39], "axis_of_b_in_HSE06": "0.79 0.55 0.28", "quadrupole_coupling_eQVzz/h_MHz": {"HSE06": -1.89, "DD-PBE0": -1.88, "r²SCAN": -1.76, "PBEsol": -1.86}, "η_in_HSE06": 0.82}], "agreement_between_methods": {"about": "Each is against HSE06. The overlap is 1 − Σ|s − s′|/Σ(|s| + |s′|) over all atoms, and is 1 where their spins are the same. The counts and the mean are over the shells above that have a principal value of 5 MHz or more in HSE06, and the mean is of the changes' sizes, in the principal value whose axis lies nearest to that of HSE06's largest. DD-PBE0 has nearly HSE06's share of exact exchange in this host, so their agreement is little test.", "DD-PBE0": {"overlap_of_the_atoms'_spins": 1.0, "shells_with_the_same_sign_of_a": "7 of 7", "same_strongest_shell": true, "mean_change_in_the_largest_principal_value_percent": 1}, "r²SCAN": {"overlap_of_the_atoms'_spins": 0.97, "shells_with_the_same_sign_of_a": "7 of 7", "same_strongest_shell": true, "mean_change_in_the_largest_principal_value_percent": 21}, "PBEsol": {"overlap_of_the_atoms'_spins": 0.92, "shells_with_the_same_sign_of_a": "6 of 7", "same_strongest_shell": true, "mean_change_in_the_largest_principal_value_percent": 46}}, "host_crystal": {"space_group": "Ia-3", "primitive_cell_Å": ["5.0785 5.0785 5.0785", "5.0785 -5.0785 -5.0785", "-5.0785 5.0785 -5.0785"], "supercell_matrix": [[-1, 1, 0], [-1, -1, -2], [-1, -2, -1]], "nearest_image_Å": 14.4}, "run_times": ["a rough start in PBEsol or PBEsol+U, an HSE06 relaxation, and the couplings in HSE06 and then in the three other methods, in VASP (160 atoms): 6,942 s on 32 vCPUs (AMD EPYC)."]}